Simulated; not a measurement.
{"formula": "FeMoO4Cl", "space_group": "P4/nmm", "property": "lattice thermal conductivity", "of": {"temperature_K": 300}, "method": {"name": "harmonic phonons by finite displacements in r²SCAN+U+rVV10", "program": "Our DFT code for the forces and phonopy 4.13 for the interpolation, with our own scripts for the force constants and sums", "known_error": "In our tests of r²SCAN, 11 of 136 crystals with a measured structure had an imaginary mode, and in 7 crystals whose lowest mode was at 20i to 73i cm⁻¹, VASP's lay within 9 cm⁻¹ of it."}, "notes": ["Its magnetic state has less symmetry than its space group, as has any distortion that comes with it, which can split modes, and where it makes two kinds of one named point, the softer is listed.", "The remaining notes are on the crystal's structure and ground state.", "In our tests on oxides, the gap in r²SCAN with a U missed measured ones by 0.5 eV on average, and was about as often too wide as too narrow.", "r²SCAN+U+rVV10 can choose the wrong magnetic order, or give one to a crystal that really has none."], "caution": "Some of these results are doubtful; see the notes after them.", "values": {"conductivity_W_per_m_K": null}, "structure": {"origin_choice": 2, "cell": {"a": 6.734, "c": 4.986}, "sites": [["Fe", "2c", 0.25, 0.25, 0.2571], ["Mo", "2a", 0.75, 0.25, 0], ["O", "8i", 0.25, 0.5385, 0.2085], ["Cl", "2c", 0.25, 0.25, 0.715]], "relaxed_in": "r²SCAN+U+rVV10 (U = 2.5 eV on Fe and 2.7 eV on Mo)", "starting_structure": "a measured one from the Crystallography Open Database"}, "ground_state": {"method": "r²SCAN+U+rVV10", "program": "our DFT code", "energy_above_hull_meV_per_atom": 11, "magnetic_order": "antiferromagnetic"}, "notes_on_the_results": {"notes": ["No conductivity was calculated, since the Boltzmann equation needs every phonon to be real.", "There are imaginary modes at 3 of the 6 wavevectors that were calculated. The lowest calculated mode is 38i cm⁻¹ at Γ. It has 100% of its kinetic energy on O, and moves the atoms mostly perpendicular to c. O moves furthest. So the crystal would distort at 0 K, unless zero-point motion prevents it. Heat can make such a structure stable, which harmonic phonons can't show."]}, "run_times": {"this_property": ["Our DFT code, r²SCAN+U+rVV10 single point, 53 runs (spin-polarised): from 15 s (28 atoms, 32 k-points) to 82 s (56 atoms, 16 k-points) on 16 vCPUs (AMD EPYC), summing to 40 min.", "Our DFT code, PBEsol+U single point (28 atoms, 3×3×3 k-mesh, spin-polarised): 20 s on 4 vCPUs (AMD EPYC).", "Our DFT code, PBEsol+U relaxation, 3 runs (28 atoms, spin-polarised): from 19 s (3×3×3 k-mesh, 7 steps) to 21 s (96 k-points, 2 steps) on 16 vCPUs (AMD EPYC), summing to 59 s.", "Our DFT code, PBEsol+U single point with band energies, 2 runs (28 atoms, 96 k-points, spin-polarised): 27 s (bands at 19 k-points) and 31 s (bands at 44 k-points) on 16 vCPUs (AMD EPYC).", "Our DFT code, PBEsol+U DFPT permittivity and Born charges with their ground state (28 atoms, 32 k-points, further k-points of its own for the field's response, spin-polarised): 1.7 min on 16 vCPUs (AMD EPYC).", "phonopy, phonon spectrum and thermal properties from given force constants (14 atoms): 4 s on 4 vCPUs (AMD EPYC).", "phonopy, phonon density of states from given force constants (14 atoms): 2 s on 4 vCPUs (AMD EPYC).", "Together these used 12 vCPU-hours."]}}